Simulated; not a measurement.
{"formula": "Sr3In4Ga2", "space_group": "C2/m", "property": "relaxed structure and formation energy", "method": {"name": "r²SCAN", "program": "dft", "known_error": "On alloys and other crystals with few anions or none in our tests, it missed measured formation enthalpies by 0.05 eV per atom and volumes by 1.5% on average. Its competing phases and elements may have used any of our builds. Put on one zero, their energies agreed within 0.13 meV per atom in nine of ten, but about one magnetic run in fifty ended in another state."}, "notes": ["A learned potential took the relaxation's first steps, and DFT finished it. No distortion of lower symmetry was looked for, except any that an order of spins or orbitals brings, so the crystal may be unstable against one.", "The hull is built from a list of measured and predicted phases of these elements, in the same method. Most of those were relaxed by a learned potential and then loosely by DFT, which in a few left the potential's cell as it was.", "The states at the Fermi level are averaged over about 0.1 eV.", "A label such as Sr1 counts that element's sites, in the structure's order.", "The formation energy is relative to fcc Sr (ferromagnetic in r²SCAN, unlike the real metal; the moments lower that metal by about 8 meV per Sr atom), tetragonal In and α-Ga.", "Our list of phases has no other structure of this formula, so none was compared."], "structure": {"cell": {"a": 11.719, "b": 4.873, "c": 9.429, "beta": 105.9}, "sites": [["Sr", "2a", 0, 0, 0], ["Sr", "4i", 0.3643, 0, 0.3171], ["In", "4i", 0.1016, 0, 0.4262], ["In", "4i", 0.283, 0, 0.9394], ["Ga", "4i", 0.331, 0, 0.6705]], "relaxed_in": "r²SCAN", "before_relaxation": {"source": "a calculated one from the Alexandria database", "space_group": "C2/m", "cell": {"a": 11.764, "b": 4.948, "c": 9.489, "beta": 107.02}, "sites": [["Sr", "2a", 0, 0, 0], ["Sr", "4i", 0.3632, 0, 0.3178], ["In", "4i", 0.0968, 0, 0.42], ["In", "4i", 0.2812, 0, 0.9371], ["Ga", "4i", 0.3321, 0, 0.6693]]}}, "values": {"formation_energy_eV_per_atom": -0.541, "energy_above_hull_meV_per_atom": 74, "cohesive_energy_eV_per_atom": 2.84, "band_gap_eV": 0.0, "states_at_fermi_level_per_eV_per_atom": 0.33, "unenhanced_sommerfeld_coefficient_mJ_per_K2_per_mol_of_atoms": 0.78, "density_g_per_cm3": 5.53, "volume_Å3_per_atom": 28.77, "magnetic_order": "none", "dimensions_of_bonding": 3, "is_polar": false, "nearest_neighbours_Å": {"In–Ga": 2.74, "Sr–Ga": 3.37, "Sr–In": 3.38}, "neighbours": {"Sr1": "8 In (4 at 3.45, 2 at 3.52 and 2 at 3.87 Å) and 4 Ga at 4.02 Å", "Sr2": "4 Ga (2 at 3.37, 1 at 3.46 and 1 at 3.54 Å), 8 In at 3.38 to 3.63 Å and 1 Sr at 4.00 Å", "In1": "3 Ga (2 at 2.79 and 1 at 3.02 Å), 1 In at 3.07 Å and 6 Sr at 3.38 to 3.87 Å", "In2": "1 Ga at 2.74 Å, 2 In at 2.89 Å and 6 Sr at 3.42 to 3.53 Å", "Ga": "4 In (1 at 2.74, 2 at 2.79 and 1 at 3.02 Å) and 6 Sr (4 at 3.37 to 3.54 and 2 at 4.02 Å)"}, "lowest_mixture_of_other_formulas": [{"formula": "SrIn2", "space_group": "P6_3/mmc", "share_of_atoms": 0.667, "formation_energy_eV_per_atom": -0.621, "structure_is_from": "the Materials Project"}, {"formula": "SrGa2", "space_group": "P6/mmm", "share_of_atoms": 0.333, "formation_energy_eV_per_atom": -0.602, "structure_is_from": "the Materials Project"}], "energy_above_that_mixture_meV_per_atom": 74}, "notes_on_the_results": {"notes": ["No moments survive from a start with parallel spins."]}, "run_times": {"relaxation_and_ground_state": ["The learned potential PET-MAD, first guess at the structure, which DFT may not use (9 atoms): 14 s on 4 vCPUs (AMD EPYC).", "r²SCAN single point, 3 runs (9 atoms): from 16 s (120 k-points, light settings) to 20 s (120 k-points, spin-polarised, light settings) on 4 vCPUs, summing to 56 s.", "r²SCAN single point (9 atoms, 400 k-points): 12 s on 16 vCPUs (AMD EPYC).", "r²SCAN relaxation (9 atoms, 180 k-points, 5 steps): 13 s on 16 vCPUs (AMD EPYC).", "r²SCAN single point with band energies (9 atoms, 192 k-points, bands at 252 k-points): 13 s on 16 vCPUs (AMD EPYC).", "Together these used 15 vCPU-minutes."]}}